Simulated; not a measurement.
{"formula": "Ti6Sn2As", "space_group": "P-62m", "property": "phonon-limited electrical resistivity", "method": {"name": "Harmonic phonons and their coupling to the electrons by linear response in r²SCAN, without spin–orbit coupling, and then the Boltzmann equation, whose result our own script scales to the converged plasma energy", "program": "dft", "known_error": "In our tests it gave 0.35 to 1.6 times the measured resistivities of 37 compounds, and typically 0.85 times."}, "notes": ["The mesh of phonons stands for a supercell 14 Å wide. The electrons' smearing of 0.4 eV, with which the phonons were calculated, can hide a weak charge-density wave. For the sums over the Fermi surface, the phonons and their coupling were interpolated onto a much denser mesh.", "The resistivity that is given without an axis is the inverse of the conductivity's mean over directions, the mean free path is a mean too, and the plasma energy a root mean square.", "In our tests on 20 superconductors, λ in r²SCAN was typically 1.5 times the value inferred from experiment."], "caution": "Some of these results are doubtful; see the notes after them.", "values": {"resistivity_300K_microohm_cm": 57, "resistivity_by_axis_300K_microohm_cm": {"a": 140, "c": 26}, "resistivity_rise_300K_percent_per_K": 0.38, "resistivity_77K_microohm_cm": 7.5, "resistivity_of_8nm_wire_along_best_of_three_axes_300K_microohm_cm": 34, "current_weighted_mean_free_path_300K_nm": 5.6, "drude_lifetime_300K_fs": 19, "electronic_thermal_conductivity_by_wiedemann_franz_300K_W_per_m_K": 13, "plasma_energy_eV": 2.1, "plasma_energy_by_axis_eV": {"a": 1.4, "c": 3.1}, "root_mean_square_fermi_speed_1e6_m_per_s": 0.27, "states_of_both_spins_at_fermi_level_per_eV_per_atom": 0.41, "electron_phonon_coupling_lambda": 0.2, "transport_electron_phonon_coupling": 0.2, "phonon_energy_below_which_half_of_the_transport_coupling_lies_meV": 24, "phonon_energy_below_which_half_of_the_resistivity_at_77K_lies_meV": 13}, "structure": {"cell": {"a": 7.179, "c": 3.612}, "sites": [["Ti", "3f", 0.2452, 0, 0], ["Ti", "3g", 0.616, 0, 0.5], ["Sn", "2c", "1/3", "2/3", 0], ["As", "1b", 0, 0, 0.5]], "relaxed_in": "r²SCAN", "starting_structure": "a calculated one from the Open Quantum Materials Database"}, "ground_state": {"method": "r²SCAN", "program": "dft", "energy_above_hull_meV_per_atom": 0, "magnetic_order": "none"}, "notes_on_the_results": {"notes": ["The density of states is averaged over much less than 0.1 eV, and a mean over that range differs from it.", "In μΩ cm, the resistivity is 1207 times the transport coupling, λ_tr, over the square of the plasma energy in eV, times 0.93 for how fully 300 K excites the phonons, and times 1.10 for the rest: the current favours the states that scatter least, and the bands change within kT of the Fermi level. The rise with temperature and the value at 77 K are by Ziman's formula, which at 77 K lay 10 to 80% above the full Boltzmann equation in our tests.", "The wire is a square one along c, the best of three directions at right angles, whose walls scatter every electron diffusely. Wires in other directions may differ: in our two tests on cubic metals, they gave up to 7% more in NiAl, and about twice as much in ReO₃.", "The mean free path isn't scaled to the converged plasma energy, and its convergence with the mesh for the Fermi surface wasn't checked. With an eighth of the points on the mesh for the Fermi surface, the resistivity comes out 1% lower, and the wire's differs by 1%. The full mesh's density of states is within 3% of the converged one. The phonons' own mesh wasn't refined."]}, "run_times": {"this_property": ["r²SCAN single point, 2 runs (9 atoms): 16 s (112 k-points) and 46 s (686 k-points) on 4 vCPUs (Intel Xeon).", "r²SCAN relaxation (9 atoms, 270 k-points, 5 steps): 35 s on 4 vCPUs (Intel Xeon).", "r²SCAN DFPT electron–phonon coupling with its ground state, Boltzmann resistivity and Eliashberg equations (9 atoms, 128 k-points, 16-point q-mesh, 3,456-point fine k- and q-mesh): 7.8 min on 60 vCPUs (Intel Xeon).", "Together these used 7.9 vCPU-hours."]}}